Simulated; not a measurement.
{"formula": "KBeVTe3", "space_group": "P2_1/m", "property": "electric field gradients and quadrupole couplings", "method": {"name": "r²SCAN+rVV10", "program": "dft", "known_error": "In our tests on 74 crystals, none a known magnet or with a U, 83 quadrupole couplings lay typically 10% from the measured ones, but small ones can be far off, and in four salts with nearly degenerate d orbitals Fe's Mössbauer splittings were mostly 1.6 to 3 times too large."}, "notes": ["The gradients are for atoms at rest. Vzz is the tensor's principal value of largest size. A coupling is the size of eQVzz/h, for the isotope's tabulated quadrupole moment Q (Stone, IAEA, INDC(NDS)-0833, 2021). A site's number counts its element's sites in the structure's order.", "Spin–orbit coupling is left out, which can move the gradients at and beside Te. In our tests it moved some heavy elements' by next to nothing, and Bi's in Bi₂Se₃ by over half.", "The gradients are those of the magnetic state, whose order, uneven filling of the orbitals or slight distortion can give a site a gradient or an asymmetry that the structure's symmetry forbids. Where it makes a site's atoms differ, the largest is given. An NQR line leaves out the hyperfine field of that order, which would split it.", "The remaining notes are on the crystal's structure and ground state.", "Without a U, the gap in r²SCAN+rVV10 of a compound with moments on an open d shell can be several times too narrow.", "With spin–orbit coupling a gap in r²SCAN+rVV10 is usually too narrow, so it needn't be nearer the real one than the gap without.", "r²SCAN+rVV10 can choose the wrong magnetic order, or give one to a crystal that really has none."], "caution": "Some of these results are doubtful; see the notes after them.", "structure": {"cell": {"a": 9.393, "b": 4.025, "c": 9.726, "beta": 112.5}, "sites": [["K", "2e", 0.1878, 0.25, 0.2334], ["Be", "2e", 0.0784, 0.25, 0.5939], ["V", "2e", 0.6412, 0.25, 0.1238], ["Te", "2e", 0.1422, 0.25, 0.8578], ["Te", "2e", 0.5361, 0.25, 0.8285], ["Te", "2e", 0.7916, 0.25, 0.4565]], "relaxed_in": "r²SCAN+rVV10", "starting_structure": "a calculated one from the Alexandria database"}, "values": {"sites": {"K": {"Vzz_1e21_V_per_m2": -0.51, "asymmetry": 0.85, "isotope": "39K", "quadrupole_coupling_size_MHz": 0.746, "highest_NQR_line_MHz": 0.416}, "Be": {"Vzz_1e21_V_per_m2": -0.168, "asymmetry": 0.02, "isotope": "9Be", "quadrupole_coupling_size_MHz": 0.215, "highest_NQR_line_MHz": 0.108}, "V": {"Vzz_1e21_V_per_m2": 3.96, "asymmetry": 0.31, "Vzz_axis": "at 19° to its shortest bond (to Te)", "isotope": "51V", "quadrupole_coupling_size_MHz": 4.97, "highest_NQR_line_MHz": 1.06}, "Te1": {"Vzz_1e21_V_per_m2": -4.8, "asymmetry": 0.31}, "Te2": {"Vzz_1e21_V_per_m2": -9.31, "asymmetry": 0.19}, "Te3": {"Vzz_1e21_V_per_m2": -14.0, "asymmetry": 0.6}}}, "ground_state": {"method": "r²SCAN+rVV10", "program": "dft", "energy_above_hull_meV_per_atom": 21, "magnetic_order": "ferromagnetic", "kind_of_order_is_decided_in_this_method": false}, "notes_on_the_results": {"notes": ["By Löwdin's projections, V's d orbitals hold 3.79 electrons, and dxy + dx²−y² − (dxz + dyz)/2 − dz² is +0.21, with z along the axis of Vzz. These counts move charge from anions to cations, so they compare only between sites with like neighbours, and to about 0.03 electron. A positive imbalance makes Vzz more positive, but uneven p orbitals, which aren't counted, often outweigh it.", "Where the asymmetry is near 1, Vzz's sign and axis say little.", "The remaining notes are on the crystal's structure and ground state.", "The magnetic order is undecided, since the lowest states are too close to rank with confidence.", "The gap depends on the order: in r²SCAN+rVV10 and on the same k-points, another state, with opposed spins and no net moment, has a gap that is 0.06 eV wider."]}, "run_times": {"this_property": ["r²SCAN+rVV10 single point with electric field gradients (12 atoms, 120 k-points, spin-polarised): 53 s on 16 vCPUs (Intel Xeon).", "r²SCAN+rVV10 single point (12 atoms, 120 k-points, spin-polarised): 53 s on 16 vCPUs (Intel Xeon).", "Together these used 28 vCPU-minutes."]}}